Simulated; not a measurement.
{"formula": "Sc10Ge3Sb3", "space_group": "P-62m", "property": "optical response and colour of a metal", "method": {"name": "r²SCAN", "program": "dft", "known_error": "In our tests on 21 metals, its reflectance near 633 nm missed the measured one by 4 percentage points in the median, but by 19 to 28 in copper, TiN and AuAl₂, and in an earlier test by 38 in VN."}, "notes": ["The spectrum is that of independent particles, without local fields or spin–orbit coupling. The free electrons' damping isn't calculated, but taken as 0.1 eV. The transitions between bands are smeared by 0.1 eV, and their lifetimes, which would smooth peaks and dips, are left out.", "A reflectance is a flat surface's at normal incidence, and the colour is that of its mirror reflection in daylight. They and ε are means over polarisations. The film is free-standing and has that mean ε, and the sunlight is AM1.5G. The sphere is far smaller than the wavelength, and a value for a range is a mean over photon energy.", "The lowest plasmon is taken as the first energy at which ε₁ rises through zero with an ε₂ under 2, or under 5 if that zero is sharp. The strongest peak of energy loss can lie far higher. Over 8 eV ε₁ often grazes zero, so the plasmon can be many eV wide, and another zero could have counted. Its energy hasn't been tested against measurement."], "values": {"unscreened_plasma_energy_of_free_electrons_eV": 2.16, "least_unscreened_plasma_energy_over_polarisations_eV": 2.09, "polarisation_of_plasmon_and_onset": "none, as they are those of the mean ε", "lowest_plasmon_eV": 15.62, "interband_onset_eV": null, "reflectance_percent": {"450 nm": 41, "550 nm": 45, "633 nm": 47, "650 nm": 47}, "permittivity_at_633_nm": {"ε1": 5.0, "ε2": 16}, "interband_ε2": {"0.5 eV": 42, "0.75 eV": 26, "1 eV": 17, "1.25 eV": 14, "1.5 eV": 19, "2 eV": 16, "3 eV": 12, "5 eV": 11}, "colour_CIELAB": {"L*": 73, "a*": -1, "b*": 4, "C*": 4}, "sunlight_absorbed_by_an_opaque_piece_percent": 53, "daylight_through_a_10_nm_film_percent": 28, "width_of_hyperbolic_range_eV": 0.0, "absorption_of_a_small_sphere_in_water_um2_per_um3": {"400 to 700 nm": 15, "700 to 1350 nm": 5.6}, "mean_interband_ε2_from_800_to_2500_nm": 21}, "structure": {"cell": {"a": 8.188, "c": 5.923}, "sites": [["Sc", "3f", 0.2435, 0, 0], ["Sc", "3g", 0.7585, 0, 0.5], ["Sc", "4h", "1/3", "2/3", 0.2406], ["Ge", "3f", 0.6134, 0, 0], ["Sb", "3g", 0.3937, 0, 0.5]], "relaxed_in": "r²SCAN", "starting_structure": "a calculated one from the Alexandria database"}, "ground_state": {"method": "r²SCAN", "program": "dft", "energy_above_hull_meV_per_atom": 30, "magnetic_order": "none"}, "notes_on_the_results": {"notes": ["The free electrons' plasma energy is 2.16 eV (2.1 across c and 2.3 along c). The mean ε₁ first rises through zero at 0.67 eV, but with an ε₂ of 30 that is too damped to count as a plasmon. The lowest zero that is sharp, or has little loss, is the plasmon at 15.62 eV.", "Up to 8 eV, the mean ε₂ of the transitions between bands has a local peak of 19 at 1.5 eV. It is already over 1 at 0.3 eV, the lowest energy that is looked at, so no onset is given. A clear window, in which it stays under 1 just above the plasmon, is looked for only where the plasmon lies under 5 eV.", "The absorption of a small sphere of it in water has no strong, clear peak between 0.5 and 5 eV, but rises to 43 μm² per μm³ by 5 eV. The sphere's plasmon needs ε₁ near −3.5 and a small ε₂.", "From 2.93 eV to 3.67 eV, ε₁ is negative for one polarisation and positive for another, and that is the widest of several such stretches. But to count as hyperbolic it has to be larger in size than ε₂ in both, and no such range is 0.05 eV wide. Within that stretch it comes nearest at 3.20 eV, where ε is 3.9 + 9.7i across c and −3.7 + 14i along c."]}, "run_times": {"this_property": ["r²SCAN single point with independent-particle optics (16 atoms, 216 k-points, 248 bands, k·p interpolation between the k-points): 2.3 min on 4 vCPUs (AMD EPYC)."]}}